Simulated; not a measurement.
{"formula": "Li4GeO4", "space_group": "Cmcm", "property": "point defect", "of": {"defect": "Fe on Li's site", "site": ["Li", "8g", 0.1474, 0.2721, 0.25]}, "method": {"name": "r²SCAN supercell at one k-point, searched from several starting structures in PBEsol, relaxed in VASP, given its energies by single points in our DFT code, corrected for its size, and set against HSE06's band edges", "program": "VASP 6.6.1 for the supercells' structures, with our DFT code for their energies, our DFT code for the band edges and the permittivity, and pydefect 0.10.1 for the correction", "known_error": "Twenty-nine levels of Ti to Cu, nearly all in tetrahedral semiconductors, were 0.2 eV from measured ones on average, but both in gaps of over 3.5 eV were 0.8 too high; formation energies were 0.5 eV off for Schottky and Frenkel pairs, nearly all in halides, and a like calculation of neutral oxygen vacancies was 0.8 eV off. All those tests but the oxygen vacancies' had VASP's energies for the supercells, and not our DFT code's. The cells weren't relaxed again in our DFT code, which would usually change the energies only slightly. A capture's relaxation and emission peak are more sensitive to that."}, "notes": ["The remaining notes are on the crystal's structure and ground state.", "The gap in r²SCAN is typically 20 to 30% too narrow, by our tests."], "caution": "The crystal's structure or ground state is in some doubt; see the notes after the results.", "values": {"host_band_gap_eV": 6.19, "stable_charges": [2, 1, 0, -1, -2], "transition_levels": [{"charges": "+2/+1", "above_valence_band_eV": 1.99, "below_conduction_band_eV": 4.2}, {"charges": "+1/0", "above_valence_band_eV": 4.56, "below_conduction_band_eV": 1.63}, {"charges": "0/-1", "above_valence_band_eV": 5.66, "below_conduction_band_eV": 0.53}, {"charges": "-1/-2", "above_valence_band_eV": 5.9, "below_conduction_band_eV": 0.29}], "formation_energy_with_fermi_level_at_valence_band_top_eV": {"+3": -3.36, "+2": -4.14, "+1": -2.14, "0": 2.41, "-1": 8.07, "-2": 13.97, "-3": 20.95}, "formation_energy_with_fermi_level_in_mid_gap_eV": 0.95, "growth_for_these_energies": {"favours_the_defect": "most", "chemical_potentials_from_elements_at_0_K_eV": {"Fe": -0.01, "Li": -1.83}, "in_equilibrium_with": ["solid Fe₉Ge (structure by analogy)", "solid LiFeO₂ from the Materials Project", "solid Li₂GeO₃ from the Materials Project"]}, "unpaired_electrons": {"+2": 5, "+1": 4, "0": 3, "-1": null, "-2": 3}, "capture_of_a_carrier": {"charge_before": 2, "captures": "electron", "zero_phonon_line_eV": 4.2, "relaxation_energy_eV": 1.08, "mean_phonon_energy_meV": 78, "huang_rhys_factor": 13.8, "classical_barrier_to_nonradiative_capture_eV": 2.26, "emission_peak_if_radiative_eV": 3.12, "emission_width_at_300_K_eV": 0.72}}, "structure": {"cell": {"a": 7.754, "b": 7.307, "c": 6.038}, "sites": [["Li", "8e", 0.1612, 0, 0], ["Li", "8g", 0.1474, 0.2721, 0.25], ["Ge", "4c", 0, 0.6601, 0.25], ["O", "8f", 0, 0.2042, 0.5067], ["O", "8g", 0.1951, 0.5366, 0.25]], "relaxed_in": "r²SCAN", "starting_structure": "a measured one from the Crystallography Open Database"}, "ground_state": {"method": "r²SCAN", "program": "our DFT code", "energy_above_hull_meV_per_atom": 0, "magnetic_order": "none"}, "notes_on_the_results": {"notes": ["Charges from +3 to −3 were calculated, in a supercell of 72 atoms whose images lie 9.5 Å apart. There, at one mean-value k-point, away from Γ, VASP relaxed 44 defect structures with PBEsol, and then, with r²SCAN, the best at each charge that the defect held. A relaxation stops, often at its first step in the second functional, once it is predicted to gain under 4 meV more in the first or 8 meV in the second, and that gain is counted. One that runs out of steps may have up to 50 meV left. The size correction (after Kumagai and Oba) uses a static permittivity of 6.5 to 7.4 by axis. Of two sites it is on the one that is lowest at a charge of +1, by 0.39 eV in PBEsol. Its other charges were started only there, and on another site its levels may differ.", "Aligned by the mean electrostatic potential, HSE06's valence-band top lies 0.83 eV below r²SCAN's, and its conduction-band bottom 0.31 eV above r²SCAN's, whose gap is 5.05 eV with the supercell's settings. Unless it is said below, a deep level stays put while those edges move, so its depth changes by that edge's shift.", "The formation energies and levels are from single points in our DFT code with r²SCAN, at the same k-point, on the structures that VASP relaxed: the perfect cell's and the defect's at charges of +3, +2, +1, 0, −1, −2 and −3. The elements' energies are our DFT code's too, as the chemical potentials are. The structures, the spins, the orbitals that decide which states count and the relaxation that follows a capture are VASP's. So are r²SCAN's own gap and band edges above, and the energy by which the perfect crystal traps a carrier, which therefore compares only roughly with the energies here.", "At a charge of +1, with four unpaired electrons and 92% of the atoms' spin on one Fe, it has 4 O at 1.93 to 2.04 Å and 1 Li at 2.45 Å, where Li had 4 O at 1.97 to 2.11 Å and 1 Li at 2.29 Å. At a charge of 0, with three unpaired electrons and 91% of the atoms' spin on one Fe, it has 3 O at 1.82 to 2.08 Å and 1 Li at 2.39 Å, where Li had 4 O at 1.97 to 2.11 Å and 1 Li at 2.29 Å (of which 1 O is now 2.72 Å away), and lies 0.6 Å off the site. At a charge of +2, with five unpaired electrons and 83% of the atoms' spin on one Fe, it has 4 O at 1.88 to 1.94 Å, where Li had 4 O at 1.97 to 2.11 Å and 1 Li at 2.29 Å (of which 1 Li is now 2.51 Å away). At a charge of −1, with two unpaired electrons and 86% of the atoms' spin on one Fe, it has 3 O at 1.91 to 2.13 Å, 1 Ge at 2.29 Å and 1 Li at 2.30 Å, where Li had 4 O at 1.97 to 2.11 Å and 1 Li at 2.29 Å (of which 1 O is now 2.72 Å away), and lies 0.5 Å off the site. At a charge of −2, with three unpaired electrons and 84% of the atoms' spin on one Fe, it has 2 O at 1.78 to 1.84 Å and 1 Li at 2.44 Å, where Li had 4 O at 1.97 to 2.11 Å and 1 Li at 2.29 Å (of which 2 O are now 2.99 to 3.12 Å away), and lies 0.8 Å off the site, and one O atom has moved 1.2 Å off its site.", "At a charge of +2 the defect can capture an electron from the conduction-band bottom, which frees 4.20 eV. The atoms then move, by 1.5 amu^½ Å in mass-weighted distance, and give 1.08 eV to phonons, so the emission peaks at 3.12 eV. Of that relaxation, 0.49 eV is the correction for the cell's size, mostly for the ions' polarisation beyond it. The motion and its forces are only those within the cell. By the forces that set off that motion, the phonons' mean energy is 78 meV, and so the Huang–Rhys factor is 14. That makes the band 0.68 eV wide at half its height in the cold, and 0.72 eV at 300 K. The two states' parabolas cross 2.3 eV up, which is the classical barrier to capture without light. Any error in HSE06's gap passes into these energies. Stiff modes rule the phonons' mean energy, so the Huang–Rhys factor is a lower bound. This isn't the light of a transition within Fe's own d or f shells, which wasn't calculated. The electron is taken from its band's edge, though by this method it first traps itself in this crystal, by 0.39 eV, which would lower the zero-phonon line by as much. In our tests in GaN, this method's emission peaks were 0.15 to 0.9 eV too low.", "At a charge of −3 at least one starting structure didn't settle, or rearranged the whole cell, and is left out. Where Fe has a partly filled d or f shell, its levels are less sure, since r²SCAN misplaces such a shell. The spin isn't settled, since with four unpaired electrons the charge of −1 lies only about 0.12 eV higher than with two. That near the conduction-band bottom, and at so high a charge, (−1/−2) may not lie in the gap at all, given the error of the correction for the cell's size.", "O₂ is taken as no richer than at 1000 K and 1 bar, and all else is at 0 K. With the Fermi level less than 2.14 eV above the valence-band top its energy is below zero, so it would form until it had pushed the Fermi level back.", "At a charge of −3, where it isn't stable, the last carriers may be the band's own, which only so small a cell holds near the defect. The size correction reaches 3.3 eV, so the energy at a charge of +3, +2 and −3 is less sure. The level (−1/−2) lies inside r²SCAN's own conduction band, and would leave the gap if it moved with that edge to HSE06's. By this method, the last electron at a charge of −1 and −2 is bound hardly more deeply, if at all, than one that traps itself in the perfect crystal, which gains 0.39 eV with its self-interaction avoided. So it may belong or pass to the host, and those charges may not be stable. Only the nearest neighbours are listed, so longer bonds may be left out. HSE06 often makes so wide a gap too narrow, by a few tenths of an eV or, in the widest, by over 2 eV, so levels may lie further from one edge or both than is given, and one just inside the true gap may be missed. The edges' error also passes into the formation energies of charged states, and of those with a shallow or localised carrier.", "The remaining notes are on the crystal's structure and ground state.", "Learned potentials relaxed some other structures of this formula and put them higher, and DFT didn't calculate them, so one may still be lower."]}, "run_times": {"this_property": ["Our DFT code, r²SCAN single point (18 atoms, 60 k-points): 8 s on 4 vCPUs (Intel Xeon 6975P-C).", "Our DFT code, HSE06 single point (18 atoms, 32 k-points): 9 s on 16 vCPUs (AMD EPYC 9R45).", "Our DFT code, r²SCAN single point with band energies (18 atoms, 108 k-points, bands at 4 k-points): 9 s on 4 vCPUs (Intel Xeon 6975P-C).", "Our DFT code, r²SCAN DFPT Γ-point phonons, permittivity and Born charges with their ground state (18 atoms, 60 k-points, further k-points of its own for the field's response): 24 s on 16 vCPUs (AMD EPYC).", "pydefect, finite-size charge corrections, 47 runs: 1 to 4 s each on 4 vCPUs, summing to 1.9 min.", "Our DFT code, r²SCAN single point, 8 runs (72 atoms, 1 k-point): from 17 s to 60 s (spin-polarised, charged cell) on 4 vCPUs (Intel Xeon), summing to 6.0 min.", "Its runs, timed or not, include those on the perfect crystal, and any on an element, but not those behind its hull of competing phases."]}}